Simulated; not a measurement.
{"formula": "GdReB4", "space_group": "Pbam", "property": "relaxed structure and formation energy", "method": {"name": "r²SCAN", "program": "dft", "known_error": "On alloys and other crystals with few anions or none in our tests, it missed measured formation enthalpies by 0.05 eV per atom and volumes by 1.5% on average. Its competing phases and elements may have used one too. Put on one zero, their energies agreed within 0.13 meV per atom in nine of ten, but about one magnetic run in fifty ended in another state."}, "notes": ["A learned potential took the relaxation's first steps, and DFT finished it. No distortion of lower symmetry was looked for, except any that an order of spins or orbitals brings, so the crystal may be unstable against one.", "The values with spin–orbit coupling rest on a further run, with no atom moved and the spins started along c. All the others leave it out.", "The hull is built from a list of measured and predicted phases of these elements, in the same method. Most of those were relaxed by a learned potential and then loosely by DFT, which in a few left the potential's cell as it was.", "In our tests the cohesive energies of 22 transition metals missed by 0.4 eV per atom on average, and a compound carries its elements' errors in proportion.", "The states at the Fermi level are averaged over about 0.1 eV.", "A label such as B1 counts that element's sites, in the structure's order.", "The formation energy is relative to ferromagnetic hcp Gd, hcp Re and α-rhombohedral B.", "Our list of phases has no other structure of this formula, so none was compared.", "r²SCAN can choose the wrong magnetic order in a metal."], "caution": "Some of these results are doubtful; see the notes after them.", "structure": {"cell": {"a": 5.99, "b": 11.589, "c": 3.626}, "sites": [["Gd", "4g", 0.1254, 0.1505, 0], ["Re", "4g", 0.1312, 0.4135, 0], ["B", "4h", 0.0235, 0.6912, 0.5], ["B", "4h", 0.1133, 0.5468, 0.5], ["B", "4h", 0.1381, 0.9683, 0.5], ["B", "4h", 0.2149, 0.8159, 0.5]], "relaxed_in": "r²SCAN", "before_relaxation": {"source": "a calculated one from the Materials Project", "space_group": "Pbam", "cell": {"a": 5.996, "b": 11.596, "c": 3.629}, "sites": [["Gd", "4g", 0.1261, 0.1505, 0], ["Re", "4g", 0.132, 0.4133, 0], ["B", "4h", 0.0229, 0.6913, 0.5], ["B", "4h", 0.1133, 0.5469, 0.5], ["B", "4h", 0.1379, 0.9684, 0.5], ["B", "4h", 0.2139, 0.8158, 0.5]]}}, "values": {"formation_energy_eV_per_atom": -0.605, "energy_above_hull_meV_per_atom": 0, "cohesive_energy_eV_per_atom": 6.66, "band_gap_eV": 0.0, "states_at_fermi_level_per_eV_per_atom": 0.25, "unenhanced_sommerfeld_coefficient_mJ_per_K2_per_mol_of_atoms": 0.58, "density_g_per_cm3": 10.2, "volume_Å3_per_atom": 10.49, "magnetic_order": "antiferromagnetic", "kind_of_order_is_decided_in_this_method": false, "net_moment_μB_per_formula_unit": 0.0, "formation_energy_with_spin_orbit_eV_per_atom": -0.597, "band_gap_with_spin_orbit_eV": 0.0, "states_at_fermi_level_with_spin_orbit_per_eV_per_atom": 0.24, "dimensions_of_bonding": 3, "is_polar": false, "nearest_neighbours_Å": {"B–B": 1.74, "Re–B": 2.33, "Gd–B": 2.68}, "neighbours": {"Gd": "14 B at 2.68 to 2.82 Å, 4 Re (2 at 3.05, 1 at 3.11 and 1 at 3.12 Å) and 5 Gd (2 at 3.63, 2 at 3.78 and 1 at 3.80 Å)", "Re": "10 B (2 at 2.33, 4 at 2.37 and 4 at 2.38 Å), 1 Re at 2.55 Å and 4 Gd (2 at 3.05, 1 at 3.11 and 1 at 3.12 Å)", "B1": "3 B (1 at 1.76, 1 at 1.84 and 1 at 1.85 Å), 2 Re at 2.37 Å and 4 Gd (2 at 2.73 and 2 at 2.82 Å)", "B2": "3 B (2 at 1.74 and 1 at 1.76 Å), 4 Re at 2.38 Å and 2 Gd at 2.68 Å", "B3": "3 B (1 at 1.74, 1 at 1.81 and 1 at 1.83 Å), 2 Re at 2.37 Å and 4 Gd (2 at 2.77 and 2 at 2.78 Å)", "B4": "3 B (1 at 1.83, 1 at 1.84 and 1 at 1.85 Å), 2 Re at 2.33 Å and 4 Gd (2 at 2.76 and 2 at 2.81 Å)"}, "lowest_mixture_of_other_formulas": [{"formula": "Gd2Re3B6", "space_group": "C2/c", "share_of_atoms": 0.458, "formation_energy_eV_per_atom": -0.552, "structure_is_by_analogy": true}, {"formula": "GdB4", "space_group": "P4/mbm", "share_of_atoms": 0.417, "formation_energy_eV_per_atom": -0.646, "structure_is_from": "the Materials Project"}, {"formula": "ReB2", "space_group": "P6_3/mmc", "share_of_atoms": 0.125, "formation_energy_eV_per_atom": -0.459, "structure_is_from": "the Materials Project"}], "energy_above_that_mixture_meV_per_atom": -25}, "notes_on_the_results": {"notes": ["The relaxed crystal is itself among the listed phases, one from the Materials Project, and the Materials Project or the COD lists a sample in its space group.", "The magnetic order is undecided, since the lowest states are too close to rank with confidence."]}, "run_times": {"relaxation_and_ground_state": ["The learned potential PET-OMat, first guess at the structure, which DFT may not use (24 atoms): 8 s on 4 vCPUs (Intel Xeon).", "r²SCAN single point (24 atoms, 48 k-points, spin-polarised): 51 s on 4 vCPUs (AMD EPYC).", "r²SCAN single point, 17 runs (spin-polarised): from 14 s (24 atoms, 192 k-points, light settings) to 52 s (48 atoms, 180 k-points) on 16 vCPUs (AMD EPYC), summing to 9.3 min.", "r²SCAN relaxation (24 atoms, 160 k-points, spin-polarised, 5 steps): 27 s on 16 vCPUs (AMD EPYC).", "r²SCAN single point with band energies (48 atoms, 180 k-points, bands at 120 k-points, spin-polarised): 2.5 min on 16 vCPUs (AMD EPYC).", "r²SCAN single point with density of states (48 atoms, 54 k-points, 432-point k-mesh for the density of states, spin-polarised): 84 s on 16 vCPUs (AMD EPYC).", "r²SCAN+SOC single point with density of states (48 atoms, 54 k-points, 432-point k-mesh for the density of states): 40 min on 16 vCPUs (AMD EPYC).", "Together these used 14 vCPU-hours."]}}